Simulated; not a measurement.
{"formula": "Cu2O", "space_group": "Cmcm", "property": "vacancy", "of": {"defect": "Cu vacancy", "site": ["Cu", "4c", 0, 0.311, 0.25], "charge": 0}, "method": {"name": "r²SCAN supercell, relaxed in a fixed cell", "program": "dft", "known_error": "In 25 pure metals the vacancy's energy was 0.3 eV from the measured one on average and up to 1.1 eV off, and five vacancies other than O's in compounds with a gap were 0.2 to 1.1 eV too low; no alloy or metallic compound was checked, and of magnetic compounds only two oxides, whose O vacancies were 0.3 and 0.9 eV too high."}, "notes": ["It is in a supercell of 72 atoms that repeats every 10.0 Å.", "This functional tends to spread holes that may really be localised, with a distortion and a deep level, and no starting structure was made to localise one.", "Only the neutral defect was calculated, though in a crystal with a gap a charged one may cost less.", "An element's sites are numbered in the order in which the structure lists them.", "The remaining notes are on the crystal's structure and ground state.", "r²SCAN binds monovalent Cu in oxides too weakly against divalent Cu and the metal, by about 0.1 eV for each Cu atom in our test against measurement. So it makes Cu₂O unstable against CuO and Cu, though the real one is stable.", "r²SCAN puts Cu's and Ag's filled d levels too high, so such a compound's gap is typically 0.8 to 1.5 eV too narrow, and can close."], "caution": "Some of these results are doubtful; see the notes after them.", "values": {"formation_energy_with_its_atom_put_in_its_element_eV": 0.13, "the_same_with_no_atom_moved_eV": 0.23, "element_as": "fcc Cu (space group Fm-3m)", "change_of_net_moment_muB": null}, "structure": {"cell": {"a": 3.692, "b": 7.215, "c": 5.888}, "sites": [["Cu", "4a", 0, 0, 0], ["Cu", "4c", 0, 0.311, 0.25], ["O", "4c", 0, 0.8437, 0.25]], "relaxed_in": "r²SCAN", "starting_structure": "a calculated one from the Open Quantum Materials Database"}, "ground_state": {"method": "r²SCAN", "program": "dft", "energy_above_hull_meV_per_atom": 120, "magnetic_order": "none"}, "notes_on_the_results": {"notes": ["Of the sites that DFT relaxed, the cheapest is Cu2.", "Relaxing moves the nearest atoms: 2 O by 0.01 Å outwards on average.", "It has no moment in this cell, where both spins share an odd number of electrons equally, though a lone vacancy would have at least one unpaired. The crystal's gap in r²SCAN is 0.72 eV, and the vacancy leaves 1.0 holes in the valence band or near it. Electrons or holes crowd the band of so small a cell, and an estimate of that, 0.06 eV, has been taken off the energy.", "A learned potential (PET-OMat) gave DFT its first guesses. It also pushed the atoms around this vacancy to look for other minima, and the lowest that it reached in that way led DFT to a higher form. Also relaxed: Cu1 from a pushed guess, 0.31 eV higher (its largest move is Cu's 1.57 Å and its shortest new contact is Cu–O at 1.98 Å); Cu2 from a pushed guess, 0.31 eV higher (its largest move is Cu's 1.37 Å and its shortest new contact is Cu–O at 1.95 Å); Cu1 from its first guess, 0.38 eV higher (its largest move is O's 0.08 Å).", "The crystal lies above a mixture that has elemental Cu, so Cu's chemical potential in it may be above the element's, which would raise the energy by as much.", "The remaining notes are on the crystal's structure and ground state.", "Another structure of this formula, a measured one (COD 9007497) in space group Pn-3m, lies 93 meV per atom below the crystal."]}, "run_times": {"this_property": ["The learned potential PET-OMat, relaxations of a supercell with a vacancy (71 atoms, 2 defect positions): 54 s on 16 vCPUs (Intel Xeon).", "r²SCAN relaxation in a fixed cell, 7 runs (12 k-points): from 42 s (71 atoms, 5 steps) to 3.0 min (71 atoms, spin-polarised, 5 steps) on 16 vCPUs (AMD EPYC), summing to 11 min.", "r²SCAN single point, 12 runs (71 atoms): from 41 s (12 k-points) to 2.5 min (12 k-points, spin-polarised) on 16 vCPUs (AMD EPYC), summing to 22 min.", "r²SCAN single point, 2 runs (6 atoms): 14 s (144 k-points) and 16 s (540 k-points) on 4 vCPUs (AMD EPYC).", "Together these used 9.0 vCPU-hours.", "Its runs, timed or not, include those on the perfect crystal, but not any shared ones behind its element's energy."]}}